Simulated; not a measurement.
{"formula": "BaI2F8", "space_group": "I-4", "property": "relaxed structure and formation energy", "method": {"name": "r²SCAN", "program": "dft", "known_error": "On oxides and halides in our tests, it missed measured formation enthalpies by 0.07 eV per atom and volumes by 1% on average. Its competing phases and elements may have used any of our builds. Put on one zero, their energies agreed within 0.13 meV per atom in nine of ten, but about one magnetic run in fifty ended in another state."}, "notes": ["The values with spin–orbit coupling rest on a further run, with no atom moved. All the others leave it out.", "The hull is built from a list of measured and predicted phases of these elements, in the same method. Most of those were relaxed by a learned potential and then loosely by DFT, which in a few left the potential's cell as it was.", "A label such as Ba1 counts that element's sites, in the structure's order.", "The formation energy is relative to bcc Ba, solid I₂ and F₂ molecules.", "Our list of phases has no other structure of this formula, so none was compared.", "The gap of a halide in r²SCAN is typically 25 to 35% too narrow, by our tests."], "structure": {"cell": {"a": 9.902, "c": 8.647}, "sites": [["Ba", "2a", 0, 0, 0], ["Ba", "2c", 0, 0.5, 0.25], ["I", "8g", 0.1542, 0.2236, 0.6336], ["F", "8g", 0.0153, 0.8423, 0.7401], ["F", "8g", 0.0454, 0.3562, 0.5041], ["F", "8g", 0.0846, 0.7577, 0.2243], ["F", "8g", 0.157, 0.2324, 0.0475]], "relaxed_in": "r²SCAN", "before_relaxation": {"source": "a guess, made by putting other elements into another crystal's structure, and relaxing or resizing it with learned potentials", "space_group": "I-4", "cell": {"a": 10.132, "c": 8.318}, "sites": [["Ba", "2a", 0, 0, 0], ["Ba", "2c", 0, 0.5, 0.25], ["I", "8g", 0.1602, 0.2249, 0.632], ["F", "8g", 0.0102, 0.8423, 0.7313], ["F", "8g", 0.0548, 0.3671, 0.5157], ["F", "8g", 0.0746, 0.7549, 0.238], ["F", "8g", 0.1553, 0.2239, 0.0462]]}}, "values": {"formation_energy_eV_per_atom": -2.2, "energy_above_hull_meV_per_atom": 44, "cohesive_energy_eV_per_atom": 3.25, "band_gap_eV": 3.54, "gap_is_direct": true, "least_direct_gap_eV": 3.54, "density_g_per_cm3": 4.26, "volume_Å3_per_atom": 19.27, "magnetic_order": "none", "formation_energy_with_spin_orbit_eV_per_atom": -2.2, "band_gap_with_spin_orbit_eV": 3.51, "least_direct_gap_with_spin_orbit_eV": 3.51, "dimensions_of_bonding": 3, "is_polar": false, "nearest_neighbours_Å": {"I–F": 2.02, "Ba–F": 2.66}, "neighbours": {"Ba1": "12 F (4 at 2.74, 4 at 2.81 and 4 at 3.20 Å)", "Ba2": "8 F (4 at 2.66 and 4 at 2.70 Å) [4 more F at 3.54 Å]", "I": "4 F at 2.02 to 2.06 Å [IF₄ square, angles 82 to 98°]", "F1, F2 and F4": "1 I at 2.02 to 2.06 Å and 1 Ba at 2.66 to 2.81 Å", "F3": "1 I at 2.04 Å and 2 Ba at 2.70 and 3.20 Å"}, "lowest_mixture_of_other_formulas": [{"formula": "IF5", "space_group": "C2/c", "share_of_atoms": 0.654, "formation_energy_eV_per_atom": -1.686, "structure_is_from": "the Materials Project"}, {"formula": "BaF2", "space_group": "Fm-3m", "share_of_atoms": 0.273, "formation_energy_eV_per_atom": -4.183, "structure_is_from": "the Materials Project"}, {"formula": "I2", "share_of_atoms": 0.073}], "energy_above_that_mixture_meV_per_atom": 44}, "notes_on_the_results": {"notes": ["DFT reaches this structure both by itself and after a learned potential has taken the relaxation's first steps. No distortion of lower symmetry was looked for, except any that an order of spins or orbitals brings, so the crystal may be unstable against one.", "Through its 12 F, Ba1 shares edges with 4 I, and corners with 4 Ba and 4 I. Through its 8 F, Ba2 shares corners with 4 Ba and 8 I. Through its 4 F, I shares an edge with 1 Ba, and corners with 3 Ba.", "No moments survive from a start with parallel spins.", "The band gap is direct, at a point near k = (0, 0, 0.78). The valence bands are as high at the zone-boundary point k = (1, 0, 0), to within 0.01 eV. Here k is in the reciprocal axes of the conventional cell."]}, "run_times": {"relaxation_and_ground_state": ["The learned potential PET-MAD, first guess at the structure, which DFT may not use (22 atoms): 13 s on 4 vCPUs (Intel Xeon).", "r²SCAN single point, 4 runs (22 atoms): from 21 s (3×3×3 k-mesh) to 44 s (96 k-points) on 4 vCPUs (Intel Xeon), summing to 2.4 min.", "r²SCAN relaxation, 2 runs (22 atoms, 3×3×3 k-mesh): 10 s (7 steps) and 13 s (8 steps) on 16 vCPUs (Intel Xeon).", "r²SCAN single point with band energies, 2 runs (22 atoms, 3×3×3 k-mesh): 17 s (bands at 47 k-points) and 21 s (bands at 23 k-points) on 16 vCPUs (Intel Xeon).", "r²SCAN single point with band energies (22 atoms, 3×3×3 k-mesh, bands at 17 k-points): 40 s on 4 vCPUs (Intel Xeon).", "r²SCAN+SOC single point with band energies (22 atoms, 3×3×3 k-mesh, bands at 11 k-points): 26 s on 16 vCPUs (Intel Xeon).", "Together these used 36 vCPU-minutes."]}}